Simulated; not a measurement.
{"material": "amorphous SiO₂/largely crystalline HfO₂ with an oxide layer of 50% W and 50% Zr", "family": "dipole layers between amorphous silica and largely crystalline hafnia", "design": {"dopant": "W", "codopant": "Zr", "share": 50}, "added_cations_1e14_per_cm2": {"W": 3.63, "Zr": 3.63}, "method": "Learned potentials made this structure. NEP89 quenched the two films, and PET-MAD relaxed them, and then, with every mass set to 25 u, melted the middle of the stack at 5000 K, held it at 3200 K for 4.5 ps, cooled it to 1400 K in 9 ps and then to 100 K, and relaxed it. r²SCAN at 500 eV (PAW, Γ point, dipole correction) then relaxed it for up to 12 steps, towards 0.12 eV/Å. Atoms tagged 0 stayed where the potentials put them, and those tagged 2 moved as one body. The undoped stacks' and crystalline oxides' values were calculated beforehand in the DFT code, with the same PAW files. A threshold shift is the vacuum step of a blank, which is the same stack with a layer of HfO₂, less this stack's.", "check_against_measurements": "This method missed its check: for six elements, differences between mean shifts were 0.32 V off, where 0.25 was allowed and predicting no change gives 0.44. That supports a large change's direction, and not its size. The other quantities are unchecked. No measured shift was compared for W. No measured shift was compared for Zr.", "limits": "There is no silicon channel, gate metal or fixed charge, and the layer was put at the interface by hand. The potentials have no explicit long-range electrostatics. PET-MAD's energies favour large dipoles more than r²SCAN's do, so it probably exaggerates differences between layers. The slab's free faces can set its gap. The melt's height is fixed by an assumed volume for each oxide, which the added thickness mostly repeats.", "note": "This is one small glass. Its step scatters from glass to glass by 0.6 to 1.2 V, depending on the layer, so only the mean of many is a prediction. A state's shares are as the DFT code divides it among the atoms, and another division would give other shares.", "zero_of_the_shifts": "The blank only adds HfO₂ to HfO₂, which should shift nothing, yet its vacuum step lies 0.26 ± 0.05 V from that of the stack with no layer, for an unknown cause. So the zero of these shifts is unsure by about that much, and those from the blank were mostly more negative than the measured ones. This layer's mean shift is negative from the blank and positive from the stack with no layer, so the calculation doesn't show which way it moves a threshold.", "threshold_shift_of_all_cells_V": {"mean": -0.053, "standard_error": 0.065, "cells": 128, "mean_from_the_stack_with_no_layer": 0.211}, "r2SCAN": {"vacuum_step_hafnia_less_silica_eV": -0.564, "slab_gap_eV": 2.697, "highest_filled_state_shares": {"O": 0.95, "Si": 0.0, "Hf": 0.05, "Zr": 0.0, "W": 0.0}, "lowest_empty_state_shares": {"O": 0.38, "Si": 0.0, "Hf": 0.03, "Zr": 0.05, "W": 0.54}, "threshold_shift_V": -0.538, "largest_force_left_eV_per_angstrom": 0.115, "dopants": {"W": {"effective_coordination_number": 4.5, "oxygen_bond_angstrom": 1.84, "share_of_its_oxygens_on_Si": 0.21, "share_of_its_oxygens_on_Hf": 0.42}, "Zr": {"effective_coordination_number": 5.37, "oxygen_bond_angstrom": 2.09, "share_of_its_oxygens_on_Si": 0.21, "share_of_its_oxygens_on_Hf": 0.63}}, "Si_O_Si_bridges": 43, "oxygens_on_one_Si": 10, "O_O_bonds": 0}, "structure_from_the_learned_potentials": {"cell_angstrom": [10.5, 10.5, 30.0], "elements": "O Si O Si O O Si Si O Si O Si O O O O Si O O O O Si Si O O O Si O O O O O Si O O O O Si O O O O Si O O Si Si Si O O O Si O O Si O O O O O O Si Si O O O O O Si Si Si Si O O O O O Hf O Hf O Hf O O O O Hf O O O Hf O O O Hf Hf O O O O O Hf O O O Hf O O O O O Hf Hf Hf Hf Hf Hf O O Hf O O O O Hf Hf O Hf O O Hf O Hf O O O O Hf Hf Hf O O O O Zr O W O O O O O O Zr Zr W O O W O O O Zr O O O O W O O O O", "tags": "1100011110000011101010000110011010101000100101000000110010011111111111001212111211112212122112111112212212221221121221222122121222221111221212111111111111111111111111111111", "positions_angstrom": [[8.703, 1.574, 12.347], [6.483, 4.177, 13.601], [5.775, 4.204, 5.595], [0.482, 7.724, 6.238], [7.397, 4.171, 7.605], [2.621, 3.444, 9.985], [5.466, 9.592, 10.653], [9.126, 8.961, 12.639], [6.066, 5.368, 10.597], [7.151, 4.893, 6.158], [1.87, 5.605, 8.474], [2.647, 4.184, 8.484], [4.549, 8.046, 6.496], [10.038, 4.964, 7.47], [6.994, 2.884, 9.706], [5.327, 7.972, 10.708], [6.167, 6.817, 9.904], [0.224, 9.252, 5.694], [7.62, 7.564, 9.663], [6.677, 8.81, 7.609], [2.772, 9.424, 11.096], [1.114, 0.074, 6.146], [10.056, 5.0, 5.838], [2.691, 8.866, 8.399], [0.391, 0.531, 7.515], [0.312, 0.718, 18.589], [2.167, 2.03, 10.688], [0.072, 7.45, 7.814], [1.223, 1.496, 5.365], [10.429, 6.056, 10.082], [5.077, 10.28, 12.125], [8.544, 4.627, 5.334], [2.952, 9.964, 9.556], [0.797, 4.043, 5.358], [2.772, 9.835, 13.668], [3.434, 2.932, 5.649], [6.925, 10.052, 10.091], [5.918, 7.465, 7.127], [4.088, 4.281, 7.748], [10.306, 6.548, 5.356], [10.099, 9.968, 11.782], [8.363, 1.619, 7.7], [0.286, 5.98, 8.494], [0.745, 2.009, 11.49], [2.669, 10.062, 6.2], [7.07, 4.098, 10.781], [9.507, 0.617, 8.322], [7.537, 9.067, 8.955], [5.611, 6.534, 8.419], [2.092, 7.518, 6.186], [8.942, 9.605, 8.427], [4.738, 3.371, 6.552], [6.653, 3.348, 12.18], [9.63, 1.174, 9.817], [7.131, 2.637, 8.089], [1.788, 3.089, 7.612], [8.462, 4.86, 10.995], [5.706, 2.26, 7.322], [6.842, 6.506, 6.19], [9.078, 7.868, 20.635], [0.616, 6.038, 15.141], [9.917, 1.062, 11.4], [9.634, 9.234, 15.799], [4.548, 10.262, 9.501], [3.184, 1.449, 11.846], [9.198, 7.443, 12.02], [2.128, 5.889, 17.447], [2.166, 0.878, 9.5], [3.346, 10.387, 12.305], [9.58, 5.942, 11.469], [1.808, 2.898, 5.974], [3.081, 8.616, 6.834], [9.156, 0.188, 21.026], [2.094, 8.983, 24.662], [10.238, 3.319, 15.096], [5.594, 8.98, 24.658], [3.744, 3.346, 18.834], [9.06, 4.063, 19.498], [10.47, 5.606, 18.822], [3.845, 2.583, 24.224], [0.611, 3.271, 19.794], [2.475, 10.033, 15.66], [5.731, 8.01, 20.863], [7.561, 0.308, 18.868], [3.847, 4.053, 22.833], [7.346, 4.051, 22.842], [3.921, 7.081, 20.608], [2.103, 6.54, 24.606], [5.59, 7.708, 16.494], [0.344, 4.056, 22.846], [7.344, 2.578, 24.229], [0.67, 8.11, 18.719], [5.81, 0.223, 20.879], [9.094, 6.539, 24.614], [2.027, 4.445, 18.94], [0.208, 1.437, 20.617], [0.967, 0.925, 15.68], [5.683, 5.318, 17.004], [2.196, 5.449, 20.696], [2.098, 3.731, 24.654], [7.348, 1.326, 22.642], [5.867, 9.506, 19.28], [3.852, 6.581, 22.648], [0.337, 1.33, 22.648], [2.826, 3.857, 13.463], [5.597, 5.17, 23.13], [0.342, 9.301, 22.848], [7.347, 6.579, 22.651], [2.068, 8.003, 20.805], [3.843, 9.301, 22.841], [9.092, 3.73, 24.662], [0.289, 6.951, 20.491], [7.236, 1.118, 17.025], [3.846, 7.832, 24.235], [4.111, 1.686, 17.243], [0.344, 7.834, 24.242], [9.094, 5.171, 23.138], [1.829, 0.21, 20.844], [5.596, 1.287, 24.594], [7.344, 7.831, 24.238], [3.843, 1.326, 22.642], [7.051, 3.156, 19.696], [7.346, 9.298, 22.844], [5.596, 6.537, 24.608], [2.047, 9.514, 19.267], [0.343, 2.583, 24.232], [5.475, 0.124, 17.565], [5.595, 10.415, 23.125], [0.346, 6.582, 22.656], [9.092, 8.982, 24.666], [2.093, 10.418, 23.131], [5.592, 3.729, 24.655], [7.394, 6.835, 20.532], [9.077, 2.664, 20.914], [3.931, 8.818, 19.287], [9.065, 5.358, 21.015], [2.092, 1.291, 24.599], [9.093, 10.418, 23.132], [7.498, 1.367, 20.586], [2.097, 5.172, 23.132], [3.897, 0.854, 15.503], [9.09, 1.288, 24.605], [3.538, 3.375, 16.112], [5.554, 5.391, 20.793], [5.6, 4.305, 18.855], [7.083, 0.847, 14.976], [4.072, 6.753, 16.885], [7.902, 4.659, 14.161], [1.185, 3.043, 17.392], [9.557, 9.032, 14.195], [3.605, 5.954, 15.316], [8.944, 2.511, 17.543], [3.129, 8.257, 16.627], [6.987, 0.876, 13.102], [0.331, 6.816, 17.074], [9.765, 4.915, 14.671], [5.374, 5.334, 13.627], [7.048, 7.932, 18.714], [0.086, 1.698, 17.068], [7.579, 5.491, 18.831], [5.968, 2.633, 17.405], [4.193, 6.207, 18.73], [7.307, 6.693, 17.139], [7.609, 9.55, 12.657], [0.677, 8.813, 16.153], [9.018, 5.535, 16.36], [5.586, 3.048, 14.395], [4.016, 4.222, 14.613], [2.708, 0.259, 17.75], [10.17, 5.21, 12.82], [9.159, 0.169, 16.424], [8.826, 8.023, 16.539]]}, "structure_after_r2SCAN": {"cell_angstrom": [10.5, 10.5, 30.0], "elements": "O Si O Si O O Si Si O Si O Si O O O O Si O O O O Si Si O O O Si O O O O O Si O O O O Si O O O O Si O O Si Si Si O O O Si O O Si O O O O O O Si Si O O O O O Si Si Si Si O O O O O Hf O Hf O Hf O O O O Hf O O O Hf O O O Hf Hf O O O O O Hf O O O Hf O O O O O Hf Hf Hf Hf Hf Hf O O Hf O O O O Hf Hf O Hf O O Hf O Hf O O O O Hf Hf Hf O O O O Zr O W O O O O O O Zr Zr W O O W O O O Zr O O O O W O O O O", "tags": "1100011110000011101010000110011010101000100101000000110010011111111111001212111211112212122112111112212212221221121221222122121222221111221212111111111111111111111111111111", "positions_angstrom": [[8.824, 1.5, 12.352], [6.92, 4.092, 13.594], [5.775, 4.204, 5.595], [0.482, 7.724, 6.238], [7.397, 4.171, 7.605], [2.645, 3.458, 9.98], [5.513, 9.567, 10.643], [9.255, 8.932, 12.603], [6.159, 5.342, 10.574], [7.151, 4.893, 6.158], [1.87, 5.605, 8.474], [2.647, 4.184, 8.484], [4.549, 8.046, 6.496], [10.038, 4.964, 7.47], [7.042, 2.88, 9.694], [5.372, 7.948, 10.715], [6.206, 6.798, 9.897], [0.224, 9.252, 5.694], [7.645, 7.556, 9.637], [6.677, 8.81, 7.609], [2.834, 9.449, 11.074], [1.114, 0.074, 6.146], [10.056, 5.0, 5.838], [2.691, 8.866, 8.399], [0.391, 0.531, 7.515], [0.851, 0.744, 18.43], [2.243, 2.025, 10.666], [0.072, 7.45, 7.814], [1.223, 1.496, 5.365], [10.47, 6.083, 10.064], [5.164, 10.272, 12.093], [8.544, 4.627, 5.334], [3.002, 9.968, 9.534], [0.797, 4.043, 5.358], [2.954, 9.823, 13.62], [3.434, 2.932, 5.649], [6.969, 10.046, 10.104], [5.918, 7.465, 7.127], [4.088, 4.281, 7.748], [10.306, 6.548, 5.356], [10.174, 9.903, 11.649], [8.363, 1.619, 7.7], [0.286, 5.98, 8.494], [0.836, 1.944, 11.48], [2.669, 10.062, 6.2], [7.179, 4.089, 10.767], [9.507, 0.617, 8.322], [7.537, 9.067, 8.955], [5.611, 6.534, 8.419], [2.092, 7.518, 6.186], [8.942, 9.605, 8.427], [4.738, 3.371, 6.552], [6.875, 3.295, 12.148], [9.672, 1.203, 9.797], [7.131, 2.637, 8.089], [1.788, 3.089, 7.612], [8.567, 4.854, 11.012], [5.706, 2.26, 7.322], [6.842, 6.506, 6.19], [9.657, 7.839, 20.476], [1.124, 5.945, 15.012], [10.003, 1.011, 11.364], [10.089, 9.231, 15.682], [4.607, 10.211, 9.464], [3.298, 1.464, 11.792], [9.266, 7.392, 12.047], [2.683, 5.875, 17.308], [2.25, 0.895, 9.459], [3.458, 10.409, 12.258], [9.697, 5.928, 11.472], [1.808, 2.898, 5.974], [3.081, 8.616, 6.834], [9.767, 0.173, 20.865], [2.708, 8.948, 24.501], [10.742, 3.247, 14.976], [6.208, 8.945, 24.497], [4.299, 3.324, 18.661], [9.631, 4.028, 19.33], [11.031, 5.581, 18.649], [4.459, 2.548, 24.063], [1.214, 3.264, 19.677], [2.947, 10.029, 15.602], [6.322, 7.984, 20.73], [8.137, 0.25, 18.743], [4.461, 4.018, 22.672], [7.961, 4.016, 22.681], [4.503, 7.073, 20.483], [2.717, 6.504, 24.445], [6.086, 7.734, 16.387], [0.958, 4.02, 22.684], [7.958, 2.543, 24.067], [1.252, 8.08, 18.556], [6.408, 0.194, 20.751], [9.708, 6.504, 24.452], [2.598, 4.43, 18.796], [0.811, 1.424, 20.472], [1.492, 0.946, 15.572], [6.164, 5.319, 16.84], [2.786, 5.429, 20.549], [2.712, 3.696, 24.493], [7.962, 1.291, 22.481], [6.443, 9.489, 19.158], [4.467, 6.546, 22.487], [0.951, 1.294, 22.486], [3.299, 3.974, 13.313], [6.211, 5.135, 22.969], [0.956, 9.266, 22.687], [7.961, 6.544, 22.49], [2.643, 7.98, 20.66], [4.457, 9.266, 22.68], [9.706, 3.695, 24.501], [0.858, 6.918, 20.338], [7.78, 1.139, 16.955], [4.46, 7.797, 24.074], [4.653, 1.678, 17.076], [0.958, 7.799, 24.08], [9.708, 5.136, 22.977], [2.435, 0.191, 20.675], [6.21, 1.252, 24.433], [7.959, 7.796, 24.077], [4.457, 1.291, 22.481], [7.616, 3.112, 19.544], [7.961, 9.263, 22.682], [6.21, 6.502, 24.446], [2.638, 9.474, 19.131], [0.957, 2.548, 24.071], [6.011, 0.16, 17.494], [6.21, 10.38, 22.964], [0.961, 6.546, 22.495], [9.706, 8.947, 24.505], [2.707, 10.383, 22.97], [6.206, 3.694, 24.494], [7.975, 6.798, 20.379], [9.667, 2.64, 20.743], [4.514, 8.792, 19.147], [9.657, 5.332, 20.844], [2.707, 1.256, 24.438], [9.707, 10.383, 22.97], [8.099, 1.335, 20.445], [2.712, 5.136, 22.971], [4.43, 0.787, 15.349], [9.705, 1.253, 24.444], [3.935, 3.346, 15.955], [6.155, 5.361, 20.637], [6.169, 4.27, 18.705], [7.472, 0.781, 14.975], [4.586, 6.769, 16.794], [8.372, 4.469, 14.116], [1.664, 3.093, 17.264], [9.847, 9.04, 14.098], [4.093, 6.025, 15.19], [9.449, 2.543, 17.427], [3.605, 8.259, 16.561], [7.124, 0.831, 13.147], [0.883, 6.807, 16.924], [10.24, 4.847, 14.58], [5.893, 5.319, 13.615], [7.588, 7.891, 18.571], [0.597, 1.733, 16.932], [8.132, 5.45, 18.654], [6.496, 2.662, 17.247], [4.737, 6.186, 18.606], [7.81, 6.681, 16.996], [7.735, 9.499, 12.683], [1.142, 8.803, 15.972], [9.507, 5.505, 16.217], [5.981, 3.007, 14.381], [4.443, 4.283, 14.528], [3.253, 0.281, 17.639], [10.478, 5.205, 12.711], [9.671, 0.184, 16.303], [9.34, 8.004, 16.448]]}, "run_times": ["melt and quench of 2 cells with the learned potential PET-MAD, 64 runs (172 atoms): 2,809 to 6,011 s each on 4 vCPUs (AMD EPYC, Intel Xeon).", "r²SCAN relaxation, 128 runs (172 atoms): 131 to 934 s each on 16 vCPUs (AMD EPYC, Intel Xeon).", "HSE06 single point, 4 runs (172 atoms): 763 to 1,164 s each on 16 vCPUs (Intel Xeon)."]}